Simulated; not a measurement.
{"formula": "YTaO4", "space_group": "P2/c", "property": "point defect", "of": {"defect": "interstitial H"}, "method": {"name": "HSE06 supercell at one k-point, with the atoms held where r²SCAN left them after a search in PBEsol, and corrected for its size", "program": "VASP 6.6.1, with our DFT code for the band gap and the permittivities, and pydefect 0.10.1 for the correction", "known_error": "Hydrogen's levels were 0.09 eV from measured ones on average in eight semiconductors, though in wide gaps it came out deep where a shallow state is also seen."}, "notes": ["Charges from +1 to −1 were calculated, in a supercell of 72 atoms whose images lie 9.5 Å apart. There, at one mean-value k-point, away from Γ, VASP relaxed twelve defect structures with PBEsol, and then, with r²SCAN, the best at each charge that the defect held. A relaxation stops, often at its first step in the second functional, once it is predicted to gain under 4 meV more in the first or 8 meV in the second, and that gain is counted. One that runs out of steps may have up to 50 meV left. The size correction (after Kumagai and Oba) uses a static permittivity of 13 to 21 by axis.", "Only its likeliest places were calculated, so a lower one may have been missed. Only the nearest neighbours are listed, so longer bonds may be left out.", "In such a compound of Ta, HSE06's gap may be too wide as well as too narrow, and the levels' depths err with it.", "The remaining notes are on the crystal's structure and ground state.", "In a wide-gap oxide of Ti, V, Nb, Ta, Mo or W, the gap in r²SCAN is typically 0 to 15% below the measured edge of absorption, by our tests."], "values": {"host_band_gap_eV": 5.67, "stable_charges": [1, -1], "transition_levels": [{"charges": "+1/-1", "above_valence_band_eV": 4.16, "below_conduction_band_eV": 1.52}]}, "structure": {"cell": {"a": 5.115, "b": 5.459, "c": 5.305, "beta": 96.46}, "sites": [["Y", "2e", 0, 0.234, 0.25], ["Ta", "2f", 0.5, 0.6947, 0.25], ["O", "4g", 0.2512, 0.0841, 0.5994], ["O", "4g", 0.2683, 0.4367, 0.9925]], "relaxed_in": "r²SCAN", "starting_structure": "a measured one from the Crystallography Open Database"}, "ground_state": {"method": "r²SCAN", "program": "our DFT code", "energy_above_hull_meV_per_atom": 0, "magnetic_order": "none"}, "notes_on_the_results": {"notes": ["VASP then ran HSE06 on four of the defect's structures and on the perfect cell, with the atoms held. Those are the states that were stable in r²SCAN or might become so, and the hybrid hasn't tested any other charge. The valence-band top is the perfect cell's highest level, moved by r²SCAN's step from its k-point to the true top, and the gap of 5.7 eV is HSE06's by our DFT code. These values leave out spin–orbit coupling, which narrows the ground state's gap by 0.03 eV.", "As the Fermi level rises through the gap, the defect's charge goes from +1 to −1. (+1/−1) lies 4.16 eV above the valence-band top and 1.52 eV below the conduction-band bottom. It takes more than one electron at once (negative U), and there the charge 0 lies 0.81 eV higher.", "Counting from the valence-band top, the study from r²SCAN's energies, in the same gap, has (+1/−1) at 4.07 eV.", "At a charge of +1, it has 1 O at 0.99 Å. At a charge of −1, it has 1 Ta at 1.95 Å, 4 O at 2.14 to 2.37 Å and 2 Y at 2.46 Å."]}, "run_times": {"this_property": ["Our DFT code, r²SCAN single point (12 atoms, 72 k-points): 7 s on 4 vCPUs (AMD EPYC).", "Our DFT code, HSE06 single point with band energies (12 atoms, 40 k-points, bands at 4 k-points): 84 s on 16 vCPUs (Intel Xeon).", "Our DFT code, r²SCAN single point with band energies (12 atoms, 126 k-points, bands at 4 k-points): 8 s on 4 vCPUs (AMD EPYC).", "Our DFT code, r²SCAN DFPT Γ-point phonons, permittivity and Born charges with their ground state (12 atoms, 72 k-points, further k-points of its own for the field's response): 16 s on 16 vCPUs (AMD EPYC).", "pydefect, finite-size charge corrections, 20 runs: 2 to 4 s each on 4 vCPUs, summing to 50 s.", "Its runs, timed or not, include those on the perfect crystal, and the semilocal search for the defect's structures."]}}